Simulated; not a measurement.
{"formula": "Ca3FeAlZr2SiO12", "space_group": "I-42d", "property": "Bader charges", "method": {"name": "r²SCAN+U (U = 2.5 eV on Fe), with Bader's analysis of the density", "program": "our DFT code", "known_error": "In our tests on over 100 crystals, our DFT code's and VASP's mean charges of an element differed by 0.01 e in the median, and by about 0.3 e at most, in perchlorates, where our DFT code's match a calculation with all the electrons."}, "notes": ["Sites are numbered by element in the order of the structure's list, and are given only where an element's atoms differ by 0.05 e or more.", "A Bader charge is not an oxidation state: in a salt it's usually smaller, and in an alloy it also counts how the atoms share the space.", "Our own script averages the atoms' charges, and gives any maximum of the density on a bond between two like atoms of a non-metal or metalloid to those atoms.", "The remaining notes are on the crystal's structure and ground state.", "In our tests on oxides, the gap in r²SCAN with a U missed measured ones by 0.5 eV on average, and was about as often too wide as too narrow.", "r²SCAN+U can choose the wrong magnetic order, or give one to a crystal that really has none."], "values": {"mean_charges_e": {"Ca": 1.62, "Fe": 1.82, "Al": 2.56, "Zr": 2.69, "Si": 3.31, "O": -1.49}, "charges_of_unlike_sites_e": {"O1": -1.36, "O2": -1.54, "O3": -1.59, "O4": -1.59, "O5": -1.35, "O6": -1.54}, "mean_basin_volumes_Å3": {"Ca": 11.6, "Fe": 9.5, "Al": 3.6, "Zr": 9.9, "Si": 2.8, "O": 14.7}}, "structure": {"cell": {"a": 12.604, "c": 12.425}, "sites": [["Ca", "8c", 0, 0, 0.2501], ["Ca", "8d", 0.123, 0.25, 0.125], ["Ca", "8d", 0.6264, 0.25, 0.125], ["Fe", "8d", 0.3744, 0.25, 0.125], ["Al", "8d", 0.8746, 0.25, 0.125], ["Zr", "16e", -0.0004, 0.248, 0.8752], ["Si", "4a", 0, 0, 0], ["Si", "4b", 0, 0, 0.5], ["O", "16e", 0.0266, 0.1893, 0.721], ["O", "16e", 0.0342, 0.6981, 0.029], ["O", "16e", 0.0427, 0.0938, 0.4192], ["O", "16e", 0.0478, 0.5903, 0.3317], ["O", "16e", 0.153, 0.7252, 0.8196], ["O", "16e", 0.1531, 0.2161, 0.923]], "relaxed_in": "r²SCAN+U (U = 2.5 eV on Fe)", "starting_structure": "a calculated one from the Materials Project"}, "ground_state": {"method": "r²SCAN+U", "program": "our DFT code", "energy_above_hull_meV_per_atom": 0, "magnetic_order": "antiferromagnetic"}, "run_times": {"this_property": ["Our DFT code, r²SCAN+U single point with Bader charges (80 atoms, 45 k-points, spin-polarised): 7.8 min on 16 vCPUs (Intel Xeon)."]}}